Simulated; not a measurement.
{"formula": "Bi2OSe2", "space_group": "P4/nmm", "property": "band gap under pressure", "method": {"name": "r²SCAN+rVV10, from cells of slightly less and more volume with the shape and atoms relaxed, at 0 K", "program": "dft", "known_error": "In our tests of r²SCAN on nine mostly stiff crystals without moments, the gap's dE/d ln V was on average 1.0 eV from the measured one and its dE/dP 7 meV per GPa, though a soft crystal's error per GPa can be many times that."}, "notes": ["Its molecules, chains or layers are only weakly bound to one another, so the modulus, and any slope per GPa, is rough.", "The remaining notes are on the crystal's structure and ground state.", "The ground state's two gaps alone don't show whether spin–orbit coupling has inverted the bands.", "Without spin–orbit coupling, the gap in r²SCAN+rVV10 of a compound of Pb, Bi or Po can be far wider than the real one, as it is in PbTe and Bi₂Te₃.", "With spin–orbit coupling a gap in r²SCAN+rVV10 is usually too narrow, unless the bands are inverted, so it needn't be nearer the real one than the gap without."], "caution": "Some of these results are doubtful; see the notes after them.", "structure": {"origin_choice": 2, "cell": {"a": 4.04, "c": 14.621}, "sites": [["Bi", "2c", 0.25, 0.25, 0.0835], ["Bi", "2c", 0.25, 0.25, 0.6365], ["O", "2a", 0.75, 0.25, 0], ["Se", "2c", 0.25, 0.25, 0.3999], ["Se", "2c", 0.25, 0.25, 0.8168]], "relaxed_in": "r²SCAN+rVV10", "starting_structure": "a calculated one from the Materials Project"}, "values": {"gap_slope_with_pressure_meV_per_GPa": -26.5, "gap_slope_with_log_volume_eV": 1.61, "least_direct_gap_slope_with_log_volume_eV": 1.7, "hydrostatic_bulk_modulus_GPa": 60.8}, "ground_state": {"method": "r²SCAN+rVV10", "program": "dft", "energy_above_hull_meV_per_atom": 32, "band_gap_eV": 0.96, "band_gap_with_spin_orbit_eV": 0.38, "magnetic_order": "none"}, "notes_on_the_results": {"notes": ["With 2% less and more volume (steps of 0.02 in ln V), and the shape and atoms relaxed, the pressure changes by +1.29 and −1.14 GPa, which is a bulk modulus of 60.8 GPa. Each 1% of volume changes a by 0.18% and c by 0.64%.", "The r²SCAN+rVV10 gap changes by −34 meV when squeezed and by +30 meV when stretched, so dE/d ln V is 1.61 eV and dE/dP is −26.5 meV per GPa.", "The least direct gap changes by −37 meV when squeezed and by +31 meV when stretched, so its dE/d ln V is 1.70 eV and its dE/dP is −27.9 meV per GPa.", "Spin–orbit coupling more than halves the gap in r²SCAN+rVV10, so these values, which leave it out, may be far off."]}, "run_times": {"this_property": ["r²SCAN+rVV10 relaxation in a fixed cell, 5 runs (10 atoms, 243 k-points): from 12 s (4 steps) to 20 s (5 steps) on 16 vCPUs, summing to 78 s.", "r²SCAN+rVV10 single point with band energies, 3 runs (10 atoms, bands at 34 k-points): from 13 s (36 k-points) to 17 s (128 k-points) on 4 vCPUs (AMD EPYC), summing to 44 s.", "Together these used 24 vCPU-minutes."]}}